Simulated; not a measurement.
{"formula": "SrMoF6", "space_group": "R-3", "property": "surface energy and band edges", "of": {"face": "(1 0 -1 1)", "termination": "half a plane of Sr, with F at 0.66 Å beneath it as cut"}, "method": {"name": "r²SCAN+U (U = 2.7 eV on Mo) on a slab", "program": "dft"}, "notes": ["Those differ slightly, which adds to the error of any difference between the runs, and can by itself fail a check.", "The cut leaves half of one plane on each side, and a face that ends in a whole plane can have very different values.", "The cut breaks 9.9 Sr–F (2.42 Å) bonds per nm², for the two new faces together.", "The slab is bare and stoichiometric. A learned potential (PET-OMat) chose its cut and starting positions, from which r²SCAN+U relaxed it, with its middle held.", "The remaining notes are on the crystal's structure and ground state.", "The gap in r²SCAN+U may be too narrow, but a U on Mo or W can also open a gap in a crystal that is really a metal.", "r²SCAN+U can choose the wrong magnetic order, or give one to a crystal that really has none."], "caution": "Some of these results are doubtful; see the notes after them.", "values": {"surface_energy_J_per_m2": null, "ionisation_energy_eV": null, "electron_affinity_eV": null}, "structure": {"cell": {"a": 5.499, "c": 15.843}, "sites": [["Sr", "3a", 0, 0, 0], ["Mo", "3b", 0, 0, 0.5], ["F", "18f", 0.043, 0.3871, 0.2415]], "relaxed_in": "r²SCAN+U (U = 2.7 eV on Mo)", "starting_structure": "a guess, made by putting other elements into another crystal's structure, and relaxing or resizing it with learned potentials", "slab": {"atoms": 48, "thickness_A": 13.7, "surface_cell": {"a": 6.16, "b": 9.92, "gamma": 97.3}}}, "ground_state": {"method": "r²SCAN+U", "program": "dft", "energy_above_hull_meV_per_atom": 6, "magnetic_order": "ferromagnetic", "kind_of_order_is_decided_in_this_method": false}, "notes_on_the_results": {"notes": ["More than 3.5 Å below the face, neighbouring atoms move 1.3 Å against each other as the slab relaxes, so it may no longer be a piece of this crystal. So its figures are unreliable, and none is given as a value.", "In the slab, the orbitals that have a U started from the crystal's own filling. The free atoms were slightly shaken. Some or all of the outer Mo ions ended in another filling than the crystal's. The outer ions' other fillings weren't searched, and one may lie lower.", "The remaining notes are on the crystal's structure and ground state.", "The crystal lies 6 meV per atom above another structure of this formula, one built by analogy with a form of SrCrF₆, in space group C2/m.", "The magnetic order is undecided, since the lowest states are too close to rank with confidence.", "The gap depends on the order: in r²SCAN+U and on the same k-points, another state, with opposed spins and no net moment, has a gap that is 0.08 eV wider."], "on_the_method": {"known_error": "None applies, since it gives no value."}}, "run_times": {"this_property": ["The learned potential PET-OMat, first guess at the structure, which DFT may not use (8 atoms): 11 s on 4 vCPUs (AMD EPYC).", "The learned potential PET-OMat, screening and relaxations of candidate slabs, 3 runs (at most 96 atoms): from 2.5 min (1 face) to 12 min (13 faces) on 16 vCPUs (AMD EPYC), summing to 17 min.", "r²SCAN+U relaxation in a fixed cell, 11 runs (spin-polarised): from 8 s (8 atoms, 96 k-points, 5 steps) to 6.4 min (48 atoms, 6 k-points, cell with vacuum, 14 steps) on 16 vCPUs, summing to 18 min.", "r²SCAN+U single point, 4 runs (8 atoms, spin-polarised): from 21 s (80 k-points) to 55 s (240 k-points) on 4 vCPUs (Intel Xeon), summing to 2.0 min.", "r²SCAN+U single point, 12 runs (spin-polarised): from 7 s (16 atoms, 72 k-points) to 3.4 min (40 atoms, 16 k-points, cell with vacuum) on 16 vCPUs, summing to 10 min.", "r²SCAN+U single point, 3 runs (spin-polarised, cell with vacuum): from 5.4 min (32 atoms, 16 k-points) to 70 min (40 atoms, 90 k-points) on 16 vCPUs (Intel Xeon), summing to 2.0 h.", "r²SCAN+U single point with band energies (32 atoms, 16 k-points, bands at 38 k-points, spin-polarised, cell with vacuum): 2.1 min on 16 vCPUs (Intel Xeon).", "r²SCAN+U single point with band energies (8 atoms, 4×4×4 k-mesh, bands at 1 k-point, spin-polarised): 12 s on 4 vCPUs (Intel Xeon).", "HSE06 single point with band energies (8 atoms, 4×4×4 k-mesh, bands at 1 k-point, spin-polarised): 27 s on 16 vCPUs (AMD EPYC).", "PBEsol+U single point, 2 runs (8 atoms, 25 k-points, spin-polarised): 7 s each on 4 vCPUs (AMD EPYC).", "PBEsol+U search for the lowest filling of the orbitals (8 atoms, 25 k-points, spin-polarised, light settings): 16 s on 4 vCPUs (AMD EPYC).", "HSE06 single point with band energies (8 atoms, 4×4×4 k-mesh, bands at 1 k-point, spin-polarised): 40 s on 16 vCPUs (AMD EPYC).", "HSE06 single point (24 atoms, 9 k-points, spin-polarised, cell with vacuum): 7.4 min on 16 vCPUs (AMD EPYC).", "Together these used 47 vCPU-hours.", "These runs were for 5 cuts of its faces together."]}}